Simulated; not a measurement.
{"formula": "Ca2Co3As4", "space_group": "P-4m2", "property": "relaxed structure and formation energy", "method": {"name": "r²SCAN", "program": "dft", "known_error": "On magnetic metals in our tests, it missed measured formation enthalpies by 0.08 eV per atom and volumes by 2% on average. Its competing phases and elements may have used any of our builds. Put on one zero, their energies agreed within 0.13 meV per atom in nine of ten, but about one magnetic run in fifty ended in another state."}, "notes": ["A learned potential took the relaxation's first steps, and DFT finished it. No distortion of lower symmetry was looked for, except any that an order of spins or orbitals brings, so the crystal may be unstable against one.", "The hull is built from a list of measured and predicted phases of these elements, in the same method. Most of those were relaxed by a learned potential and then loosely by DFT, which in a few left the potential's cell as it was.", "In our tests the cohesive energies of 22 transition metals missed by 0.4 eV per atom on average, and a compound carries its elements' errors in proportion.", "The states at the Fermi level are averaged over about 0.1 eV.", "A label such as Co1 counts that element's sites, in the structure's order.", "Our list of phases has no other structure of this formula, so none was compared.", "r²SCAN puts the magnetic metals Cr, Fe and Co too low in energy beside many of their compounds, so one that has been made can seem unstable, most of all where that element is among its competing phases. In our tests, the formation energies of CoSb, Co₂P, Zr₂Co, HfCo₂, FeGe, FeSi and Cr₃Si lay about 0.1 to 0.2 eV per atom above measured ones, but those of Pt's alloys with Cr or Fe (CrPt₃, FePt, FePt₃ and Fe₃Pt) lay about as far below.", "r²SCAN can give a metal moments that are too large, or that the real one lacks, and can choose the wrong order."], "structure": {"cell": {"a": 4.003, "c": 9.813}, "sites": [["Ca", "2g", 0, 0.5, 0.2594], ["Co", "1a", 0, 0, 0], ["Co", "1b", 0.5, 0.5, 0], ["Co", "1c", 0.5, 0.5, 0.5], ["As", "2g", 0, 0.5, 0.6075], ["As", "2g", 0, 0.5, 0.8812]], "relaxed_in": "r²SCAN", "before_relaxation": {"source": "a calculated one, made by putting other elements into a structure from the Materials Project or the Crystallography Open Database and relaxing it with the learned potential PET-OMat", "space_group": "P-4m2", "cell": {"a": 4.023, "c": 9.831}, "sites": [["Ca", "2g", 0, 0.5, 0.2588], ["Co", "1a", 0, 0, 0], ["Co", "1b", 0.5, 0.5, 0], ["Co", "1c", 0.5, 0.5, 0.5], ["As", "2g", 0, 0.5, 0.6072], ["As", "2g", 0, 0.5, 0.8779]]}}, "values": {"formation_energy_eV_per_atom": -0.609, "energy_above_hull_meV_per_atom": 56, "cohesive_energy_eV_per_atom": 3.92, "band_gap_eV": 0.0, "states_at_fermi_level_per_eV_per_atom": 0.49, "unenhanced_sommerfeld_coefficient_mJ_per_K2_per_mol_of_atoms": 1.16, "density_g_per_cm3": 5.88, "volume_Å3_per_atom": 17.47, "magnetic_order": "ferromagnetic", "kind_of_order_is_decided_in_this_method": true, "net_moment_μB_per_formula_unit": 2.54, "dimensions_of_bonding": 3, "is_polar": false, "nearest_neighbours_Å": {"Co–As": 2.26, "Ca–Co": 3.1}, "neighbours": {"Ca": "6 Co (2 at 3.10 and 4 at 3.24 Å) and 9 As (4 at 3.12, 4 at 3.15 and 1 at 3.42 Å) [1 more As at 3.71 Å]", "Co1": "4 As at 2.32 Å, 4 Co at 2.83 Å and 4 Ca at 3.24 Å [CoAs₄ tetrahedron, angles 105 to 120°]", "Co2": "4 As at 2.32 Å, 4 Co at 2.83 Å and 4 Ca at 3.24 Å [CoAs₄ tetrahedron, angles 105 to 120°]", "Co3": "4 As at 2.26 Å and 4 Ca at 3.10 Å [CoAs₄ tetrahedron, angles 103 to 124°]", "As1": "2 Co at 2.26 Å (124° apart), 1 As at 2.69 Å and 5 Ca (4 at 3.12 and 1 at 3.42 Å)", "As2": "4 Co at 2.32 Å, 1 As at 2.69 Å and 4 Ca at 3.15 Å"}, "lowest_mixture_of_other_formulas": [{"formula": "CaAs", "space_group": "P-62m", "share_of_atoms": 0.444, "formation_energy_eV_per_atom": -1.288, "structure_is_from": "the Materials Project"}, {"formula": "CoAs2", "space_group": "P2_1/c", "share_of_atoms": 0.333, "formation_energy_eV_per_atom": -0.277, "structure_is_from": "the Materials Project"}, {"formula": "Co", "share_of_atoms": 0.222}], "energy_above_that_mixture_meV_per_atom": 56}, "notes_on_the_results": {"notes": ["Through its 9 As, Ca shares faces with 4 Ca and 2 Co, edges with 8 Ca and 4 Co, and corners with 12 Co. Through their 4 As, Co1 and Co2 each share edges with 4 Ca and 4 Co, and corners with 8 Ca and 4 Co (Co–As–Co 120°). Through its 4 As, Co3 shares faces with 4 Ca, and corners with 8 Ca and 4 Co (Co–As–Co 124°).", "The formation energy is relative to fcc Ca, ferromagnetic fcc Co (lower in r²SCAN than its usual form) and black As (not its usual form)."]}, "run_times": {"relaxation_and_ground_state": ["The learned potential PET-OMat, first guess at the structure, which DFT may not use (9 atoms): 7 s on 4 vCPUs (AMD EPYC).", "r²SCAN single point, 10 runs (9 atoms): from 13 s (64 k-points, spin-polarised) to 63 s (576 k-points, spin-polarised) on 4 vCPUs (AMD EPYC), summing to 5.5 min.", "r²SCAN single point, 12 runs (spin-polarised): from 19 s (18 atoms, 150 k-points, light settings) to 87 s (18 atoms, 320 k-points) on 16 vCPUs (AMD EPYC), summing to 7.3 min.", "r²SCAN relaxation, 3 runs (spin-polarised): from 22 s (9 atoms, 256 k-points, 5 steps) to 2.5 min (18 atoms, 147 k-points, 12 steps) on 16 vCPUs (AMD EPYC), summing to 4.5 min.", "r²SCAN single point with band energies (9 atoms, 576 k-points, bands at 148 k-points, spin-polarised): 34 s on 16 vCPUs (AMD EPYC).", "Together these used 3.7 vCPU-hours."]}}